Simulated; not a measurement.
{"formula": "MgCrSF5", "space_group": "P1", "property": "band gap", "method": {"name": "HSE06, without phonons or spin–orbit coupling", "program": "dft", "known_error": "In our tests on 44 magnetic insulators of 3d metals, HSE06 missed the measured gap, mostly an edge of absorption, by 0.7 eV on average, and was usually too wide."}, "notes": ["Whether the gap is direct is judged in the zone of the magnetic cell, which is twice as large as the crystal's primitive cell and folds its bands.", "The remaining notes are on the crystal's structure and ground state.", "r²SCAN+U can choose the wrong magnetic order, or give one to a crystal that really has none."], "caution": "The crystal's structure or ground state is in some doubt; see the notes after the results.", "structure": {"cell": {"a": 5.731, "b": 8.431, "c": 7.938, "alpha": 110.9, "beta": 117.17, "gamma": 100.65}, "sites": [["Mg", "1a", 0, 0, 0], ["Mg", "1a", 0.1414, 0.6561, 1.0494], ["Cr", "1a", 0.8822, 0.9152, 0.2912], ["Cr", "1a", 1.053, 0.1669, 0.7433], ["S", "1a", 0.1394, 0.569, 0.5448], ["S", "1a", 0.2969, 0.4726, 0.3885], ["F", "1a", 0.2048, 0.045, 0.3039], ["F", "1a", 0.0317, 0.7738, 0.8862], ["F", "1a", 0.5423, 0.7764, 0.2521], ["F", "1a", 0.7645, 1.0285, 0.7418], ["F", "1a", 0.8732, 0.1465, 0.4618], ["F", "1a", 0.6818, 0.9138, 1.0248], ["F", "1a", 1.0523, 0.4026, 0.8754], ["F", "1a", 1.1125, 0.9633, 0.5928], ["F", "1a", 0.914, 0.6893, 0.1613], ["F", "1a", 1.2883, 0.1834, 1.0135]], "relaxed_in": "r²SCAN+U (U = 1 eV on Cr)", "starting_structure": "a calculated one from the Alexandria database"}, "values": {"band_gap_eV": 2.4, "gap_type": "direct", "least_direct_gap_eV": 2.4, "sizes_of_the_largest_moments_within_atomic_spheres_μB": {"Cr": 2.41, "S": 0.43}}, "ground_state": {"method": "r²SCAN+U", "program": "dft", "energy_above_hull_meV_per_atom": 250, "band_gap_eV": 1.38, "magnetic_order": "antiferromagnetic"}, "notes_on_the_results": {"notes": ["The remaining notes are on the crystal's structure and ground state.", "The crystal's relaxation moved far from the starting structure.", "Another structure of this formula, one from Alexandria in space group P-1, lies 65 meV per atom below the crystal."]}, "run_times": {"this_property": ["HSE06 single point with band energies (32 atoms, 18 k-points, bands at 8 k-points, spin-polarised): 78 s on 32 vCPUs (AMD EPYC)."]}}